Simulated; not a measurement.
{"title": "the first reaction of Cl• near the Si–Si back bond of (*Si)₂SiCl₂, on Si(111), with one H on each top Si atom (after 1 HCl)", "sort": "an etchant's first reaction at a bond", "process": "chemical etching, by neutral molecules or atoms in a vacuum, with no ions, light or solvent", "equation": "the surface + Cl(g) → Cl (on the site's own Si46), with the surface's Si45–Si46 (the named bond) parted", "notation": "A star marks an atom that is bound to the rest of the solid, a dot a dangling bond, and (g) one molecule or atom in the gas.", "surface": "Si(111), with one H on each top Si atom. On the reacting Si atom, Cl took the place of H. The surface had already been through (*Si)₃SiCl + HCl(g) → (*Si)₂SiCl₂ + *SiH. Each earlier step gave the lowest such product that a search found, whatever its barrier.", "molecules": ["Cl, chlorine atom"], "method": {"slab": "The slab was cut from the bulk crystal, with 3 bilayers and an H-capped back. The lowest bilayer and its H are held. For this record DFT relaxed all but the 27 held atoms of the slab's 74 (Si₅₄H₁₈Cl₂), in a periodic cell of 11.53 by 11.53 Å at 120° (1.15 nm²) that is 25 Å high.", "dft": "Plane-wave PAW DFT, with a cutoff of 510 eV (around which the plane waves fade out), a 2×2 mesh of k-points shifted from Γ by 0.5 and 0.5 of a step, Gaussian smearing of 0.01 eV and a dipole correction. Each gas is one molecule in a box, at the same cutoff. Structures were converged on r²SCAN+rVV10's own forces, to 0.03 eV/Å unless a doubt says otherwise, by our optimiser, in which a learned potential only chooses the next point. Each energy is then a single point with a search for lower electronic states, magnetic ones included. The values in HSE06-D3(BJ), rev-vdW-DF2 and RPBE are such single points on r²SCAN+rVV10's structures, and not those methods' own minima or saddles. RPBE has no dispersion term, so can put a state that dispersion binds, as it does a large adsorbed molecule, far too high.", "search": "Paths were searched with the potential PET-MAD (PET-MAD-S 1.6, learned from r²SCAN without spin), with D3(BJ) added. From 3 choices of reacting atoms it relaxed 111 poses with the bonds half made, tried to climb from 5 of them to saddles, and drove the bonds from 10 other starts, and found 9 paths, repeats included. The choices were of these sorts: at the reacting atom; at its neighbour. 3 of the lowest paths were then tried in DFT. The record gives one that runs downhill from the gas if there is one, and otherwise the lowest, preferring those without side reactions. Each saddle has a negative curvature in DFT, and was followed down on both sides. A lower path, or another reaction altogether, may exist. Any barrier between the gas and the path's start wasn't searched for in DFT. Beside those counts, a second search from 23 new starts, with another learned potential, offered DFT one further path. Paths that begin after some other reaction were refused.", "zero_point_terms": "They are harmonic, from the vibrations of 7 atoms at and around the reacting bonds, with all the others held.", "warnings": "The optimiser's points go through the program's interface for dynamics, which can warn of a trajectory's energy whenever the search jumps to an unrelated structure. A real change of electronic state at a given structure shows against its single point, and is then listed as a doubt."}, "known_errors": ["For five abstractions of H from silanes and germane by H or Br atoms in the gas, whose measured activation energies are 0.03 to 0.22 eV, r²SCAN+rVV10 and HSE06-D3(BJ) gave no barrier, and CCSD(T) on r²SCAN+rVV10's paths was 67% too low, so all missed our mark. The highest step of one atom's removal didn't predict the measured activation energies of eight whole etches of Si and SiO₂, and missed our mark. Three of those, all by halogens or their atoms, had a stage for which no path to a stable product was found, and the other five were off by 0.8 eV on average (about 80%).", "In a random 44 steps with a whole barrier, a harder search from another seed moved that by a mean 0.04 eV (3%), and lowered no highest saddle by over 0.05 eV, but in two it found only a barrier 0.3 or 0.5 eV (5 or 48%) higher. Of eight with a partial or stray path, it lowered one by 1.05 eV (75% of those barriers' mean). Of 11 with no barrier, it gave a saddle in one. ", "Energies are electronic ones, extrapolated to no smearing, with no zero-point, thermal or entropy terms and no spin–orbit coupling. They hold for this slab and coverage, and the slab's size wasn't varied for this case.", "A surface that earlier steps prepared may not be in its lowest form. ", "Only this bond was searched, so the etchant may react more easily at another. "], "doubts": ["Semilocal DFT spreads an unpaired electron too widely, which usually lowers a radical's barriers, and can remove them.", "Spin–orbit coupling is left out. It lowers a free halogen atom more than a bound one, so energies from the gas are too low, slightly for Cl and most for I.", "Some of these results are doubtful; see the notes after them."], "reacting_bonds": {"mechanism_searched": "A search for the cleavage of just this bond found no path from the whole etchant and surface. So this one asked only for the radical's binding to either of its atoms, and the equation tells what followed. A further try then did find a path for that cleavage, which has a record of its own.", "how_the_search_began": "at the reacting atom", "bonds_to_form": ["Si46–Cl75"]}, "outcome": "One saddle was found on the path. The etchant first binds elsewhere (Si48–Cl75), so the path starts from there.", "values": [{"quantity": "barrier, from where the etchant first binds", "definition": "The energy of the saddle less that of the path's start.", "eV": {"r²SCAN+rVV10": 0.27, "HSE06-D3(BJ)": 0.47, "rev-vdW-DF2": 0.19, "RPBE": 0.27}, "agreement": "The slab's 3 methods with dispersion span 0.28 eV, or 104% of r²SCAN+rVV10's value.", "zero_point_term_to_add_eV": {"r²SCAN+rVV10": -0.02}}, {"quantity": "saddle's energy from the gas", "definition": "The energy of the saddle less that of the reactants apart. It's negative where the saddle lies below the gas's level.", "eV": {"r²SCAN+rVV10": -1.13, "HSE06-D3(BJ)": -0.83, "rev-vdW-DF2": -1.33, "RPBE": -0.75}, "agreement": "The slab's 3 methods with dispersion agree on the sign, and span 0.50 eV, or 44% of r²SCAN+rVV10's value. RPBE, without dispersion, has the same sign as r²SCAN+rVV10.", "zero_point_term_to_add_eV": {"r²SCAN+rVV10": 0.0}}, {"quantity": "reverse barrier, for a part of the step", "definition": "The energy of the saddle less that of the path's end.", "eV": {"r²SCAN+rVV10": 0.65, "HSE06-D3(BJ)": 0.87, "rev-vdW-DF2": 0.43, "RPBE": 0.66}, "agreement": "The slab's 3 methods with dispersion span 0.44 eV, or 68% of r²SCAN+rVV10's value.", "zero_point_term_to_add_eV": {"r²SCAN+rVV10": -0.02}}, {"quantity": "reaction energy", "definition": "The energy of the path's end less that of the reactants apart. It's negative where the step releases energy. The product is the minimum in which this path ends, and may not be the lowest.", "eV": {"r²SCAN+rVV10": -1.78, "HSE06-D3(BJ)": -1.69, "rev-vdW-DF2": -1.76, "RPBE": -1.41}, "agreement": "The slab's 3 methods with dispersion agree on the sign, and span 0.09 eV, or 5% of r²SCAN+rVV10's value. RPBE, without dispersion, has the same sign as r²SCAN+rVV10.", "zero_point_term_to_add_eV": {"r²SCAN+rVV10": 0.02}}], "notes": ["HSE06-D3(BJ)'s values are less sure, since the program warned of the path's start (dispersion reference change)."], "states": {"about": "All of these are r²SCAN+rVV10's, unless a key names another method. An atom's number is its place in the cell, and a bonded neighbour is any atom within about 1.3 times the sum of the covalent radii, which at a saddle can be a mere contact. Energies count from the surface before the step, with any arriving gas far away. An imaginary wavenumber is from DFT's curvature along a direction that the optimiser's model gave, so its size is a lower limit. Bader's charges are left out where their basins were doubtful, and on a slab with covalent bonds between like atoms, where their signs can mislead. Löwdin's are on another scale, and are too positive by the electrons that their orbitals miss, as their mean shows. Atoms' moments are Hirshfeld's. A slab's gap and edges are those of the whole thin slab at its k-points, surface states and underside included, so they aren't the material's own. Those points omit Γ, so they can overstate even the slab's gap, and serve only to compare states. The dipole is the whole cell's, and is positive where its positive end is on top.", "in_order": [{"state": "the surface before the step", "is": "a minimum", "bonded_neighbours_Å": {"Si46": "Cl73 2.09, Cl72 2.11, Si45 2.38, Si43 2.38"}, "loewdin_charges_e": {"Si46": 0.64, "mean of all atoms": 0.04}, "gap_eV": {"r²SCAN+rVV10": 1.48, "HSE06-D3(BJ)": 1.9}, "band_edges_from_the_vacuum_eV": {"r²SCAN+rVV10": {"highest_filled": -5.39, "lowest_empty": -3.91}, "HSE06-D3(BJ)": {"highest_filled": -5.64, "lowest_empty": -3.74}}, "dipole_e_Å": -0.2}, {"state": "the arriving gas", "is": "an atom of Cl", "bonded_neighbours_Å": {"Cl75": "none"}, "loewdin_charges_e": {"Cl75": 0.01, "mean of all atoms": 0.01}, "moments_muB": {"molecule": 1.0, "Cl75": 1.0}}, {"state": "the path's start", "is": "a minimum", "energy_eV": -1.4, "lengths_Å": {"Si46–Cl75": 3.64}, "bonded_neighbours_Å": {"Si46": "Cl73 2.09, Cl72 2.10, Si43 2.37, Si45 2.42", "Cl75": "Si48 2.14"}, "loewdin_charges_e": {"Si46": 0.64, "Cl75": -0.28, "mean of all atoms": 0.04}, "moments_muB": {"cell": 1.0, "Si44": 0.36, "Si48": 0.12}, "gap_eV": {"r²SCAN+rVV10": 0.38, "HSE06-D3(BJ)": 0.69}, "dipole_e_Å": -0.37, "other_bonds_since_the_reactants": "Si48–Cl75 formed"}, {"state": "the saddle", "is": "a saddle", "energy_eV": -1.13, "lengths_Å": {"Si46–Cl75": 2.63}, "imaginary_wavenumber_per_cm": 151, "bonded_neighbours_Å": {"Si46": "Cl72 2.10, Cl73 2.12, Cl75 2.63, Si43 2.43, Si45 2.46", "Cl75": "Si48 2.47, Si46 2.63"}, "loewdin_charges_e": {"Si46": 0.67, "Cl75": -0.33, "mean of all atoms": 0.04}, "gap_eV": {"r²SCAN+rVV10": 0.0, "HSE06-D3(BJ)": 0.0}, "dipole_e_Å": -0.55, "other_bonds_since_the_reactants": "Si48–Cl75 formed"}, {"state": "the path's end", "is": "a minimum", "energy_eV": -1.78, "lengths_Å": {"Si46–Cl75": 2.07}, "bonded_neighbours_Å": {"Si46": "Cl72 2.06, Cl73 2.06, Cl75 2.07, Si43 2.47", "Cl75": "Si46 2.07"}, "loewdin_charges_e": {"Si46": 0.86, "Cl75": -0.2, "mean of all atoms": 0.04}, "moments_muB": {"cell": 1.0, "Si45": 0.5}, "gap_eV": {"r²SCAN+rVV10": 0.76, "HSE06-D3(BJ)": 1.07}, "dipole_e_Å": -0.2, "other_bonds_since_the_reactants": "Si45–Si46 parted"}]}, "structures": {"about": "Positions in Å of the reacting groups and the atoms that hold them, with the vacuum along +z. The minima and saddles are r²SCAN+rVV10's. The slab is periodic in its plane, so two bonded atoms may be printed a cell apart.", "the path's start": "Si43 1.78 5.54 13.88; Si45 3.79 2.19 14.02; Si46 3.20 4.20 15.22; Si48 5.72 1.30 15.05; Cl72 2.05 3.42 16.79; Cl73 4.38 5.42 16.44; Cl75 5.99 2.49 16.80", "the saddle": "Si43 1.89 5.49 13.91; Si45 3.77 2.20 13.94; Si46 3.39 4.20 15.32; Si48 5.71 1.20 14.81; Cl72 2.12 3.41 16.80; Cl73 4.09 5.83 16.48; Cl75 5.46 3.03 16.45", "the path's end": "Si43 1.86 5.53 14.12; Si45 3.80 2.13 13.72; Si46 3.02 4.84 16.20; Si48 5.73 1.09 14.50; Cl72 1.72 3.75 17.36; Cl73 3.44 6.53 17.30; Cl75 4.77 3.76 16.45"}, "notes_on_the_results": {"doubts": ["By the path's end, Si45–Si46 parted too. The search didn't ask for that, and the energies include it.", "A lower electronic state turned up at the path's end, and was relaxed there. The path itself was followed in a higher one.", "One of the potential's lowest adsorbed complexes reacted as DFT relaxed it, by this step or another, so there may be a way with no barrier.", "In the saddle the total moment doesn't fit the number of electrons, since levels are partly filled over the k-points. That is no true spin state of one reacting site.", "The single point of the path's start has a force of 0.44 eV/Å, where the run that made its structure had 0.02.", "The program warned of the electronic state or energy of the path's start (changed spin)."]}, "run_times": ["r²SCAN+rVV10 relaxation, with the learned potential PET-MAD choosing the steps, 15 runs (72 to 75 atoms): 19 to 903 s each on 16 vCPUs (AMD EPYC, Intel Xeon).", "r²SCAN+rVV10 single point, with a search for lower electronic states, 20 runs (72 to 75 atoms): 44 to 562 s each on 16 vCPUs (AMD EPYC, Intel Xeon).", "search for the lowest product with the learned potential PET-MAD and D3(BJ), 2 runs (74 to 75 atoms): 148 to 173 s each on 16 vCPUs (AMD EPYC, Intel Xeon).", "r²SCAN+rVV10 relaxation of a molecule in the DFT code, with the learned potential PET-MAD choosing the steps, 2 runs (1 to 2 atoms): 11 to 75 s each on 8 vCPUs (AMD EPYC).", "r²SCAN+rVV10 single point of a molecule in the DFT code, with a search for lower electronic states, 2 runs (1 to 2 atoms): 14 to 127 s each on 8 vCPUs (AMD EPYC).", "relaxations with the learned potential PET-MAD and D3(BJ) (74 atoms): 112 s on 8 vCPUs (AMD EPYC).", "search for the step's paths with the learned potential PET-MAD and D3(BJ), 2 runs (75 atoms): 849 to 1,972 s each on 16 vCPUs (AMD EPYC, Intel Xeon).", "starts for a second search with the learned potential PET-MAD and D3(BJ), 2 runs (75 atoms): 136 to 190 s each on 8 vCPUs (AMD EPYC).", "searches for saddles and their ends with a learned potential, and not DFT, 2 runs (75 atoms): 69 to 148 s each on one shared H100.", "single points on a second search's paths with the learned potential PET-MAD and D3(BJ), 2 runs (75 atoms): 43 to 61 s each on 4 vCPUs (AMD EPYC).", "r²SCAN+rVV10 search for saddles and their ends in the DFT code, with the learned potential PET-MAD choosing the steps, 2 runs (75 atoms): 1,511 to 1,631 s each on 16 vCPUs (Intel Xeon).", "rev-vdW-DF2 single point of a molecule in the DFT code, with a search for lower electronic states (1 atoms): 102 s on 8 vCPUs (AMD EPYC).", "RPBE single point of a molecule in the DFT code, with a search for lower electronic states (1 atoms): 35 s on 8 vCPUs (AMD EPYC).", "HSE06-D3(BJ) single point of a molecule in the DFT code, with a search for lower electronic states (1 atoms): 33 s on 8 vCPUs (AMD EPYC).", "rev-vdW-DF2 single point, with a search for lower electronic states, 3 runs (74 to 75 atoms): 35 to 68 s each on 16 vCPUs (AMD EPYC).", "RPBE single point, with a search for lower electronic states, 3 runs (74 to 75 atoms): 42 to 70 s each on 16 vCPUs (AMD EPYC, Intel Xeon).", "HSE06-D3(BJ) single point, with a search for lower electronic states, 2 runs (74 to 75 atoms): 12 to 17 s each on one H200.", "r²SCAN+rVV10 force constants by finite differences in the DFT code, 8 runs (74 to 75 atoms): 349 to 1,361 s each on 16 vCPUs (AMD EPYC, AMD EPYC 9755, Intel Xeon 6975P-C).", "r²SCAN+rVV10 force constants by finite differences in the DFT code (1 atoms): 80 s on 8 vCPUs (AMD EPYC).", "rev-vdW-DF2 single points on 3 structures in the DFT code, with a search for lower electronic states (75 atoms): 138 s on 16 vCPUs (AMD EPYC).", "RPBE single points on 3 structures in the DFT code, with a search for lower electronic states (75 atoms): 255 s on 16 vCPUs (AMD EPYC).", "HSE06-D3(BJ) single points on 3 structures in the DFT code, with a search for lower electronic states (75 atoms): 51 s on one H200.", "search for open lines to the bond with the learned potential PET-MAD and D3(BJ) (75 atoms): 605 s on 16 vCPUs (AMD EPYC).", "r²SCAN+rVV10 search for a direct attack in the DFT code, with the learned potential PET-MAD choosing the steps, 5 runs (75 atoms): 507 to 3,568 s each on 16 vCPUs (AMD EPYC, Intel Xeon).", "first guesses at the step's saddles with the learned potential PET-MAD and D3(BJ) (75 atoms): 146 s on 16 vCPUs (AMD EPYC).", "relaxations with a learned potential, and not DFT (75 atoms): 25 s on one shared H100.", "checks of the proposed structures with the learned potential PET-MAD and D3(BJ) (75 atoms): 21 s on 8 vCPUs (Intel Xeon).", "search for an intact product with the learned potential PET-MAD and D3(BJ) (75 atoms): 318 s on 16 vCPUs (AMD EPYC).", "HSE06-D3(BJ) single point, with a search for lower electronic states (75 atoms): 717 s on 16 vCPUs (Intel Xeon).", "single points of a molecule or a capped cluster in HSE06-D3(BJ), ωB97M-V, r²SCAN+rVV10, in a triple-zeta basis, in the DFT code, 3 runs (1 to 21 atoms): 4 to 125 s each on 8 vCPUs (AMD EPYC, Intel Xeon).", "CCSD(T) of a molecule or a capped cluster in a triple-zeta basis, with MP2 in a quadruple-zeta one, in the DFT code (20 atoms): 227 s on 16 vCPUs (Intel Xeon).", "CCSD(T) of a molecule or a capped cluster in a triple-zeta basis, with MP2 in a quadruple-zeta one, in the DFT code (1 atoms): 3 s on 8 vCPUs (AMD EPYC).", "CCSD(T) of a molecule or a capped cluster in a triple-zeta basis, with MP2 in a quadruple-zeta one, in the DFT code (21 atoms): 385 s on 32 vCPUs (Intel Xeon)."]}